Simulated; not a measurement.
{"formula": "SrZn2GaSi", "space_group": "Imm2", "property": "electric field gradients and quadrupole couplings", "method": {"name": "r²SCAN", "program": "dft", "known_error": "In our tests on 74 crystals, 83 quadrupole couplings of various elements lay typically 10% from the measured ones, and within 25% four times in five, though small ones can be far off."}, "notes": ["The gradients are for atoms at rest. Vzz is the tensor's principal value of largest size. A coupling is the size of eQVzz/h, for the isotope's tabulated quadrupole moment Q (Stone, IAEA, INDC(NDS)-0833, 2021). A site's number counts its element's sites in the structure's order."], "caution": "Some of these results are doubtful; see the notes after them.", "values": {"sites": {"Sr": {"Vzz_1e21_V_per_m2": 2.55, "asymmetry": 0.14, "isotope": "87Sr", "quadrupole_coupling_size_MHz": 18.8, "highest_NQR_line_MHz": 3.13}, "Zn1": {"Vzz_1e21_V_per_m2": -2.33, "asymmetry": 0.17, "isotope": "67Zn", "quadrupole_coupling_size_MHz": 6.88, "highest_NQR_line_MHz": 2.05}, "Zn2": {"Vzz_1e21_V_per_m2": -4.61, "asymmetry": 0.17, "isotope": "67Zn", "quadrupole_coupling_size_MHz": 13.6, "highest_NQR_line_MHz": 4.05}, "Ga": {"Vzz_1e21_V_per_m2": -5.83, "asymmetry": 0.26, "Vzz_axis": "along c", "isotope": "69Ga", "quadrupole_coupling_size_MHz": 24.1, "highest_NQR_line_MHz": 12.2}, "Si": {"Vzz_1e21_V_per_m2": 1.11, "asymmetry": 0.21}}}, "structure": {"cell": {"a": 4.194, "b": 4.286, "c": 10.843}, "sites": [["Sr", "2a", 0, 0, 0], ["Zn", "2a", 0, 0, 0.3852], ["Zn", "2b", 0, 0.5, 0.7484], ["Ga", "2b", 0, 0.5, 0.2531], ["Si", "2a", 0, 0, 0.6139]], "relaxed_in": "r²SCAN", "starting_structure": "a calculated one from the Alexandria database"}, "ground_state": {"method": "r²SCAN", "program": "dft", "energy_above_hull_meV_per_atom": 31, "magnetic_order": "none"}, "notes_on_the_results": {"notes": ["By Löwdin's projections, Ga's p orbital along the axis of Vzz holds 0.92 electrons, and the two across it 0.86 each on average. These counts move charge from anions to cations, so they compare only between sites with like neighbours, and to about 0.03 electron. In our tests an imbalance of under 0.2 electron followed the gradient poorly.", "At Sr, Zn1, Zn2 and Si, a coarser mesh of k-points may change the gradient by up to a quarter, or by 0.04 × 10²¹ V/m² where it is small.", "The remaining notes are on the crystal's structure and ground state.", "The crystal lies 31 meV per atom above another structure of this formula, one from OQMD in space group I4mm."]}, "run_times": {"this_property": ["r²SCAN single point with electric field gradients (5 atoms, 4,000 k-points): 18 s on 16 vCPUs (AMD EPYC).", "r²SCAN single point with electric field gradients (5 atoms, 1,944 k-points): 41 s on 4 vCPUs (Intel Xeon).", "r²SCAN single point (5 atoms, 864 k-points): 24 s on 4 vCPUs (AMD EPYC).", "Together these used 9.1 vCPU-minutes."]}}